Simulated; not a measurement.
{"step": "AlI3* → AlI2* + I*", "covered_by": "hfac*, 4 in the cell, or 2.2 a nm²", "abbreviations": {"hfac": "hexafluoroacetylacetonate, C5HO2F6"}, "face": "θ-CuAl₂(001)", "about": "Part of a network of reactions for the thermal atomic layer deposition of CuAl2 on itself. The slab was cut from the crystal at rev-vdW-DF2's lattice (a = 6.044, c = 4.870 Å), and is 7.1 Å thick, with its lowest 55% of atoms held and Al outermost. In rev-vdW-DF2 it had the lowest surface energy of 29 endings of 9 low-index faces that aren't polar, each in its smallest cell, at chemical potentials midway between those of the film's equilibria with its two neighbouring solids. In rev-vdW-DF2's tests of this slab with Cl, CO and an adatom, a finer k-mesh than the energies' moved an energy of adsorption by up to 0.07 eV (5.8%), a wider cell (where the site was the same) by 0.02 eV (1.8%), and more held layers by 0.10 eV (8.0%), where the percentages are of those energies' mean size. The film is taken to be this form of the crystal, though it may grow in another, or be amorphous.", "method": "Plane-wave PAW DFT in our DFT code. rev-vdW-DF2 made the structures and vibrations, from starts that learned potentials proposed, and r²SCAN+rVV10, optB88-vdW and RPBE are single points on those structures. optB88-vdW is close kin to rev-vdW-DF2, so their agreement shows little. RPBE has no dispersion, so it binds large fragments too weakly, to the slab and to each other. A star marks what is adsorbed. Energies are electronic, with no zero-point energy unless they say so. PET-MAD ran with D3 dispersion. The slab is Al80Cu30, with its lowest 60 atoms held, in a cell of 1.83 nm² by 27.5 Å, with a dipole correction. Its k-mesh is 2×2 shifted for structures and 3×3 for energies, which are extrapolated from a Gaussian smearing of 0.2 eV. Each energy had a search for lower electronic states. rev-vdW-DF2's also tested for a magnet, and the other methods have spin only where it found one. In a bond or a structure the slab's atoms are marked (s) and the layer's (l), and z is from the slab's highest atom under the layer alone. Atoms count as bonded within 1.22 times the sum of their covalent radii plus 0.1 Å, and hollows of different stacking aren't told apart. Wavenumbers are with the slab held still, so by the reduced mass the stretch of a bond to one of its atoms is too low, by up to about half where that atom is much the lighter. The layer is held still too, so the stretch of a heavy atom's bond to one of its light atoms can be several times too low. The layer's copies are spectators, and whatever the equation names is added to them. Every structure has that same count, which stay whole on the slab but are arranged anew, and its energy is taken against the layer alone, as its own search arranged it, which needn't be the lowest way. What is added can squeeze the spectators into the rest of a small cell, which can cost more than on a wide face at this coverage. Only a metal atom that is added, bare or in a complex, may bond to spectators, and not if one of its ligands is their like. Any other bond to one counts as another species, and so as another step. Whether such a layer would form, or last at a process's temperature, isn't tested here. Each reactant and product is at its lowest found, in a cell of its own with the whole layer. But AlI3* was sought by landing the free molecule, so a lower form may lie behind a barrier. A path may pass through such a form, and the values still count from the given one.", "the_layer_alone_in_rev-vdW-DF2": {"copies_by_their_bonds": {"C to 1 Al; O to 1 Al; O to 2 Al": 2, "C to 1 Al; O to 2 Al (×2)": 2}}, "search": "The learned potential PET-MAD began 18 scans and 40 guesses with the bonds half made, tried tops in 80 further arrangements of the spectators, and refined the lowest. DFT tried 1 of its lowest paths, and a lower one may exist. Moves between sites, of the spectators too, are taken to be faster than the step.", "known_errors": ["Against 15 barriers of small molecules on Ru, Rh, Ir and NiAl, derived from measurements (three are those of functionals that match molecular beams, one of them RPBE), the mean absolute error was 0.41 eV (46% of the mean size) in rev-vdW-DF2, 0.50 (55%) in r²SCAN+rVV10, 0.35 (39%) in optB88-vdW and 0.16 (18%) in RPBE. On average rev-vdW-DF2 put the 7 from the gas 0.56 eV (77%) too low, the 5 splittings on the surface 0.29 eV (31%) too low and the 3 recombinations 0.28 eV (22%) too high. In rev-vdW-DF2, 29 differences between them of over 0.2 eV (0.87 on average) were 58% off, and 86% had the right sign. So rev-vdW-DF2 missed our pass mark (0.2 eV and 25%, with differences under 50% off and 85% right in sign). RPBE met it. Trends between faces are barely tested. No measured case had a halogen, a precursor or a large ligand, or was on Mo or a silicide.", "In all 26 whole reactions that were checked against tabulated enthalpies (of metal halides, carbonyls and RuO₄), all four methods put the way from the gaseous precursor to the film too far uphill, by a mean 1.6 to 1.9 eV a molecule (47% to 57% of the mean size). Their spread doesn't show this error, and how it's shared among the steps is unknown.", "That check is of clean faces. Among spectators only two values were checked, water's binding among O on Ru and CO's barrier to burning among O on Rh (with 0.44 of a layer, against the measured 0.5), and the mean absolute error was 0.18 eV (20% of the mean size) in rev-vdW-DF2, 0.33 (37%) in r²SCAN+rVV10, 0.18 (21%) in optB88-vdW and 0.27 (30%) in RPBE. These are too few for a pass.", "A lower arrangement may exist. A fragment that is no step's reactant has seldom had such a start.", "Of 161 random states and tops on covered faces, a search twice as long from another seed found one lower by over 0.1 eV for 29 (18%), by 1.12 eV at most, and only a higher one for 25. It found one for 1 of the 2 that had none.", "In 14 random cases with no spin in the narrower cells, VASP's r²SCAN+rVV10 gave the saddles' heights over their two ends within 0.008 eV of this program's on average (1.0% of their mean size), and 0.04 eV at worst."], "outcome": "The top is a saddle that was converged on DFT's forces, with a negative curvature along its mode. DFT relaxations from its two sides gave the structures before and after it. Those could stop at 0.05 eV/Å, so either may be a shelf and no true minimum.", "top_above_the_reactants_eV": {"covered": {"rev-vdW-DF2": 0.21, "r²SCAN+rVV10": 0.31, "optB88-vdW": 0.23, "RPBE": 0.56, "range": "0.35 eV, 107% of their mean size (0.10 eV without RPBE)"}, "clean": {"rev-vdW-DF2": 0.1, "r²SCAN+rVV10": 0.19, "optB88-vdW": 0.13, "RPBE": 0.25}}, "top_above_the_free_molecule_eV": {"covered": {"rev-vdW-DF2": -0.65, "r²SCAN+rVV10": -0.73, "optB88-vdW": -0.85, "RPBE": 1.45, "range": "2.30 eV, 250% of their mean size (0.20 eV without RPBE)", "signs": "differ, but only by RPBE's"}, "clean": {"rev-vdW-DF2": -2.08, "r²SCAN+rVV10": -1.95, "optB88-vdW": -2.14, "RPBE": -1.04}}, "rise_of_the_top_from_the_clean_face_eV": {"rev-vdW-DF2": 1.43, "r²SCAN+rVV10": 1.22, "optB88-vdW": 1.29, "RPBE": 2.49, "range": "1.27 eV, 79% of their mean size (0.21 eV without RPBE)", "signs": "agree"}, "rates": {"about": "By transition-state theory, at kT/h over the highest in free energy of the top and the two sides, with no tunnelling, diffusion or count of equivalent paths. Where two fragments meet, a constant is per site, and is to be multiplied by both coverages. The adsorbate's atoms vibrate harmonically on a rigid slab, with imaginary modes and those under 50 cm⁻¹ raised to that, which understates the entropy of what is loosely bound. They leave out the layer's own vibrations and the entropy of its arrangements. The products apart have no energy here, so no rise to them is counted.", "°C": [200, 300, 400], "forward": {"rev-vdW-DF2_zero_point_change_to_the_top_eV": -0.03, "rev-vdW-DF2_prefactor_over_the_top_at_300_°C_per_s": "5.5e+12", "log10_rate_constant_per_s": {"rev-vdW-DF2": [10.7, 11.1, 11.4], "r²SCAN+rVV10": [9.6, 10.2, 10.6], "optB88-vdW": [10.5, 10.9, 11.2], "RPBE": [7.0, 8.0, 8.8], "range": [3.7, 3.1, 2.6], "range_without_RPBE": [1.1, 0.9, 0.8]}}, "from_the_gas": {"about": "Of an ideal gas that is trapped at every collision, and then either leaves or takes this step, on 15 sites a nm². It assumes a free way to where the path begins, which may be a ready hole in the layer, so the real chance may be orders of magnitude lower.", "collisions_per_site_and_s_at_10_Pa": [4000.0, 3600.0, 3400.0], "log10_chance_per_collision_if_the_way_in_is_free": {"rev-vdW-DF2": [0.0, -0.2, -0.6], "r²SCAN+rVV10": [0.0, 0.0, -0.2], "optB88-vdW": [0.0, 0.0, 0.0], "RPBE": [-21.1, -18.2, -16.2], "range": [21.1, 18.2, 16.2], "range_without_RPBE": [0.0, 0.2, 0.6]}}}, "in_rev-vdW-DF2": {"apart": {"AlI3*": "I to 1 Al (×2); Al to a spectator's C"}, "along_the_path": {"before": {"eV_against_the_top_on_the_structures_mesh": -0.05, "parting_Al1–I3_Å": 2.89, "bonded": "Al to 1 Al; I to 2 Al; I to 1 Al"}, "top": {"eV_against_the_top_on_the_structures_mesh": 0.0, "parting_Al1–I3_Å": 3.07, "bonded": "Al to 1 Al; I to 2 Al; I to 1 Al"}, "after": {"eV_against_the_top_on_the_structures_mesh": -0.24, "parting_Al1–I3_Å": 3.48, "bonded": "Al to 1 Al; I to 2 Al (×2); Al to a spectator's O; Al to a spectator's F"}}, "at_the_top": {"bonds_to_the_slab_Å": {"Al1–Al(s)": [2.57], "I3–Al(s)": [2.68, 2.75], "I4–Al(s)": [2.88]}, "own_bonds_Å": {"Al1–I2": 2.54, "Al1–I3": 3.07, "Al1–I4": 2.9}, "bader_charge_e": -0.91, "bader_charges_e": {"Al1": 0.99, "I2": -0.63, "I3": -0.69, "I4": -0.57}, "work_function_eV": {"the_layer_alone": 5.09, "with_it": 5.16}, "wavenumbers_cm-1": "41i 29 51 61 67 72 81 93 109 124 156 372", "to_the_nearest_spectators_Å": ["Al1–O(l) 2.54", "I3–F(l) 3.11", "I4–F(l) 3.20"], "structure_Å": "Al1 0.00 0.00 2.26; I2 1.00 0.33 4.57; I3 1.14 2.78 1.65; I4 -2.42 1.59 2.37; Al(s) -0.14 -0.33 -0.29; Al(s) -0.60 2.86 -0.48; Al(s) 2.68 1.81 -0.33; Al(s) -3.45 2.51 -0.16; O(l) 1.06 -2.24 1.73; F(l) 3.89 3.22 3.04; F(l) -3.84 -1.02 3.55"}}, "notes": ["AlI3* is bound differently on the clean face (Al to 1 Al; I to 1 Al (×2)), so the two faces' values are of unlike states.", "Some of the clean face's values are from a cell of another width.", "The clean face's top is no saddle.", "In RPBE the reactant lies above the free molecule at this structure, so barriers and rates from that state mean little there."], "doubts": ["The barrier to getting through the layer from the gas has no estimate here, and may be what limits this step.", "Some of these results are doubtful; see the notes after them."], "notes_on_the_results": {"doubts": ["AlI3*, with the layer, moves an atom of the slab by about 0.8 Å, so it doesn't simply lie on the face as that was cut.", "In rev-vdW-DF2 2 of 6 starts of AlI3* didn't stay as they were. The lowest of those bonded to a spectator, or changed or pushed off one, 1.53 eV below the given state, which may be short-lived.", "In rev-vdW-DF2 1 of 5 starts of AlI3* on the clean face didn't stay as they were. The lowest of those became AlI2* + I*, 0.08 eV above the given state, which may be short-lived.", "The top, with the layer, moves an atom of the slab by about 0.76 Å, so it doesn't simply lie on the face as that was cut."]}, "run_times": ["a search for a fragment's layers with the learned potential PET-MAD (208 atoms): 3,384 s on 16 vCPUs (AMD EPYC).", "anneals by molecular dynamics, and relaxations with a learned potential, and not DFT (166 atoms): 98 s on one shared H100.", "relaxations with a learned potential, and not DFT (166 atoms): 2 s on one shared H100.", "rev-vdW-DF2 relaxation of a slab in our DFT code, 5 runs (166 atoms): 114 to 282 s each on 16 vCPUs (AMD EPYC).", "rev-vdW-DF2 single point on a slab in our DFT code, with a search for lower electronic states, 3 runs (166 atoms): 51 to 302 s each on 16 vCPUs (AMD EPYC, Intel Xeon).", "a search for a fragment's poses with the learned potential PET-MAD (114 atoms): 741 s on 16 vCPUs (AMD EPYC).", "a search for a step's saddles with the learned potential PET-MAD, 2 runs (114 to 170 atoms): 907 to 2,705 s each on 16 vCPUs (AMD EPYC, Intel Xeon).", "a search for a fragment's poses among spectators with the learned potential PET-MAD (170 atoms): 4,136 s on 16 vCPUs (AMD EPYC).", "rev-vdW-DF2 search for a saddle and its ends in our DFT code, with the learned potential PET-MAD choosing the steps (170 atoms): 622 s on 16 vCPUs (AMD EPYC).", "a run of our DFT code that needed more memory, 3 runs (166 to 170 atoms): 309 to 509 s each on 16 vCPUs (AMD EPYC, Intel Xeon).", "rev-vdW-DF2 single point on a slab in our DFT code, with a search for lower electronic states, 3 runs (166 to 170 atoms): 151 to 201 s each on 32 vCPUs (AMD EPYC).", "r²SCAN+rVV10 single point on a slab in our DFT code, with a search for lower electronic states, 3 runs (166 to 170 atoms): 391 to 680 s each on 16 vCPUs (Intel Xeon).", "optB88-vdW single point on a slab in our DFT code, with a search for lower electronic states, 3 runs (166 to 170 atoms): 123 to 233 s each on 16 vCPUs (AMD EPYC, Intel Xeon).", "RPBE single point on a slab in our DFT code, with a search for lower electronic states, 3 runs (166 to 170 atoms): 102 to 142 s each on 16 vCPUs (AMD EPYC, Intel Xeon).", "rev-vdW-DF2 force constants of an adsorbate by finite differences in our DFT code (170 atoms): 573 s on 16 vCPUs (AMD EPYC)."]}